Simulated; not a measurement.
{"formula": "Cu", "space_group": "P6_3/mmc", "property": "electric field gradients and quadrupole couplings", "method": {"name": "r²SCAN", "program": "dft", "known_error": "In our tests on 74 crystals, 83 quadrupole couplings of various elements lay typically 10% from the measured ones, and within 25% four times in five, though small ones can be far off."}, "caution": "Some of these results are doubtful; see the notes after them.", "values": {"sites": null}, "structure": {"cell": {"a": 2.527, "c": 4.14}, "sites": [["Cu", "2c", "1/3", "2/3", 0.25]], "relaxed_in": "r²SCAN", "starting_structure": "a calculated one from the Open Quantum Materials Database"}, "ground_state": {"method": "r²SCAN", "program": "dft", "energy_above_hull_meV_per_atom": 9, "magnetic_order": "none"}, "notes_on_the_results": {"notes": ["The gradients are for atoms at rest. Vzz is the tensor's principal value of largest size, in 10²¹ V/m², and η its asymmetry. C_Q is the size of eQVzz/h, for ⁶³Cu, which has spin 3/2 and Q = −220 mb (Stone, IAEA, INDC(NDS)-0833, 2021). None is given as a value, since a gradient at Cu didn't settle.", "The gradient at Cu didn't settle, since its Vzz of about −0.14 changes by 0.08 on a coarser mesh of k-points.", "The remaining notes are on the crystal's structure and ground state.", "Another structure of this formula, a measured one (COD 9013014) in space group Fm-3m, lies 9 meV per atom below the crystal."]}, "run_times": {"this_property": ["r²SCAN single point with electric field gradients, 2 runs (2 atoms): 11 s (20,480 k-points) and 23 s (52,272 k-points) on 4 vCPUs (AMD EPYC)."]}}